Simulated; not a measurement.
{"formula": "Ca6In2O", "space_group": "Fm-3m", "property": "electric field gradients and quadrupole couplings", "method": {"name": "r²SCAN", "program": "dft", "known_error": "In our tests on 74 crystals, none a known magnet or with a U, 83 quadrupole couplings lay typically 10% from the measured ones, but small ones can be far off, and in four salts with nearly degenerate d orbitals Fe's Mössbauer splittings were mostly 1.6 to 3 times too large."}, "notes": ["The gradients are for atoms at rest. Vzz is the tensor's principal value of largest size. A coupling is the size of eQVzz/h, for the isotope's tabulated quadrupole moment Q (Stone, IAEA, INDC(NDS)-0833, 2021).", "Spin–orbit coupling is left out, which can move the gradients at and beside In. In our tests it moved some heavy elements' by next to nothing, and Bi's in Bi₂Se₃ by over half.", "The gradients are those of the magnetic state, whose order, uneven filling of the orbitals or slight distortion can give a site a gradient or an asymmetry that the structure's symmetry forbids. Where it makes a site's atoms differ, the largest is given. An NQR line leaves out the hyperfine field of that order, which would split it.", "The remaining notes are on the crystal's structure and ground state.", "r²SCAN can give a metal moments that are too large, or that the real one lacks, and can choose the wrong order."], "caution": "Some of these results are doubtful; see the notes after them.", "structure": {"cell": {"a": 9.946}, "sites": [["Ca", "24e", 0.2406, 0, 0], ["In", "8c", 0.25, 0.25, 0.25], ["O", "4a", 0, 0, 0]], "relaxed_in": "r²SCAN", "starting_structure": "a calculated one from the Alexandria database"}, "values": {"sites": {"Ca": {"Vzz_1e21_V_per_m2": -0.24, "asymmetry": 0.0, "Vzz_axis": "along ⟨100⟩ (towards a neighbouring O)", "isotope": "43Ca", "quadrupole_coupling_size_MHz": 0.241, "highest_NQR_line_MHz": 0.052}, "In": {"Vzz_1e21_V_per_m2": 0.0}, "O": {"Vzz_1e21_V_per_m2": 0.0}}}, "ground_state": {"method": "r²SCAN", "program": "dft", "energy_above_hull_meV_per_atom": 46, "magnetic_order": "ferromagnetic"}, "notes_on_the_results": {"notes": ["At Ca, a coarser mesh of k-points changes the gradient by 5%.", "Among the atoms of Ca, Vzz lies along 3 different directions."]}, "run_times": {"this_property": ["r²SCAN single point with electric field gradients (9 atoms, 12×12×12 k-mesh, spin-polarised): 38 s on 16 vCPUs (AMD EPYC).", "r²SCAN single point with electric field gradients (9 atoms, 9×9×9 k-mesh, spin-polarised): 4.0 min on 4 vCPUs (AMD EPYC).", "Together these used 26 vCPU-minutes."]}}